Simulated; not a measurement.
{"formula": "Ca2Pd3InGa4", "space_group": "P-4m2", "property": "electric field gradients and quadrupole couplings", "method": {"name": "r²SCAN", "program": "our DFT code", "known_error": "In our tests on 74 crystals, 83 quadrupole couplings of various elements lay typically 10% from the measured ones, and within 25% four times in five, though small ones can be far off."}, "notes": ["The gradients are for atoms at rest. Vzz is the tensor's principal value of largest size. A coupling is the size of eQVzz/h, for the isotope's tabulated quadrupole moment Q (Stone, IAEA, INDC(NDS)-0833, 2021). A site's number counts its element's sites in the structure's order.", "Spin–orbit coupling is left out, which can move the gradients at and beside In. In our tests it moved some heavy elements' by next to nothing, and Bi's in Bi₂Se₃ by over half."], "caution": "Some of these results are doubtful; see the notes after them.", "values": {"sites": {"Ca": {"Vzz_1e21_V_per_m2": 1.5, "asymmetry": 0.19, "isotope": "43Ca", "quadrupole_coupling_size_MHz": 1.47, "highest_NQR_line_MHz": 0.315}, "Pd1": {"Vzz_1e21_V_per_m2": null}, "Pd2": {"Vzz_1e21_V_per_m2": -3.2, "asymmetry": 0.18, "isotope": "105Pd", "quadrupole_coupling_size_MHz": 51.0, "highest_NQR_line_MHz": 15.2}, "In": {"Vzz_1e21_V_per_m2": -3.18, "asymmetry": 0.0, "isotope": "115In", "quadrupole_coupling_size_MHz": 59.4, "highest_NQR_line_MHz": 9.9}, "Ga1": {"Vzz_1e21_V_per_m2": -1.84, "asymmetry": 0.0, "Vzz_axis": "along c", "isotope": "69Ga", "quadrupole_coupling_size_MHz": 7.61, "highest_NQR_line_MHz": 3.8}, "Ga2": {"Vzz_1e21_V_per_m2": -2.11, "asymmetry": 0.0, "Vzz_axis": "along c", "isotope": "69Ga", "quadrupole_coupling_size_MHz": 8.7, "highest_NQR_line_MHz": 4.35}, "Ga3": {"Vzz_1e21_V_per_m2": -3.38, "asymmetry": 0.09, "Vzz_axis": "along c (towards a neighbouring Pd)", "isotope": "69Ga", "quadrupole_coupling_size_MHz": 14.0, "highest_NQR_line_MHz": 6.99}}}, "structure": {"cell": {"a": 4.229, "c": 11.004}, "sites": [["Ca", "2g", 0, 0.5, 0.2588], ["Pd", "1a", 0, 0, 0], ["Pd", "2g", 0, 0.5, 0.6261], ["In", "1b", 0.5, 0.5, 0], ["Ga", "1c", 0.5, 0.5, 0.5], ["Ga", "1d", 0, 0, 0.5], ["Ga", "2g", 0, 0.5, 0.8504]], "relaxed_in": "r²SCAN", "starting_structure": "a calculated one from the Alexandria database"}, "ground_state": {"method": "r²SCAN", "program": "our DFT code", "energy_above_hull_meV_per_atom": 53, "magnetic_order": "none"}, "notes_on_the_results": {"notes": ["In 10²¹ V/m², Vzz comes out as −0.07 (asymmetry 0.00) at Pd1. That isn't given as a value, since it changes much with the k-points.", "At Ga1, a coarser mesh of k-points changes the gradient by 8%.", "At Ga2, a coarser mesh of k-points changes the gradient by 7%.", "By Löwdin's projections, Ga1's p orbital along the axis of Vzz holds 0.81 electrons, and the two across it 0.70 each on average; Ga2's p orbital along the axis of Vzz holds 0.80 electrons, and the two across it 0.70 each on average; Ga3's p orbital along the axis of Vzz holds 0.80 electrons, and the two across it 0.78 each on average. These counts move charge from anions to cations, so they compare only between sites with like neighbours, and to about 0.03 electron. In our tests an imbalance of under 0.2 electron followed the gradient poorly.", "The gradient at Pd2 is what is left of large parts that cancel. In our repeats of gradients over 0.3 × 10²¹ V/m² that passed our other checks, our DFT code's and VASP's sizes differed by over a quarter at 3 of 36 sites of Pd and 12 of 55 of Pt.", "At Ca, Pd2 and In, a coarser mesh of k-points may change the gradient by up to a quarter, or by 0.04 × 10²¹ V/m² where it is small."]}, "run_times": {"this_property": ["Our DFT code, r²SCAN single point with electric field gradients, 2 runs (10 atoms): 16 s (968 k-points) and 28 s (1,960 k-points) on 16 vCPUs (AMD EPYC).", "Our DFT code, r²SCAN single point (10 atoms, 432 k-points): 38 s on 4 vCPUs (AMD EPYC).", "Together these used 14 vCPU-minutes."]}}